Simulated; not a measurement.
{"formula": "PdGaGe", "space_group": "F-43m", "property": "Bader charges", "method": {"name": "r²SCAN, with Bader's analysis of the density", "program": "our DFT code", "known_error": "In our tests on over 100 crystals, our DFT code's and VASP's mean charges of an element differed by 0.01 e in the median, and by about 0.3 e at most, in perchlorates, where our DFT code's match a calculation with all the electrons."}, "notes": ["A Bader charge is not an oxidation state: in a salt it's usually smaller, and in an alloy it also counts how the atoms share the space.", "Our own script averages the atoms' charges, and gives any maximum of the density on a bond between two like atoms of a non-metal or metalloid to those atoms.", "Electrons between the atoms, as in an electride, count as an atom's unless the density has a maximum there."], "values": {"mean_charges_e": {"Pd": -0.77, "Ga": 0.57, "Ge": 0.2}, "mean_basin_volumes_Å3": {"Pd": 19.3, "Ga": 15.2, "Ge": 18.2}}, "structure": {"cell": {"a": 5.953}, "sites": [["Pd", "4a", 0, 0, 0], ["Ga", "4c", 0.25, 0.25, 0.25], ["Ge", "4d", 0.75, 0.75, 0.75]], "relaxed_in": "r²SCAN", "starting_structure": "a calculated one from the Open Quantum Materials Database"}, "ground_state": {"method": "r²SCAN", "program": "our DFT code", "energy_above_hull_meV_per_atom": 121, "magnetic_order": "none"}, "run_times": {"this_property": ["Our DFT code, r²SCAN single point with Bader charges (3 atoms, 16×16×16 k-mesh): 17 s on 4 vCPUs (Intel Xeon)."]}}